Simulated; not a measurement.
{"formula": "CaTcCl6", "space_group": "C2/m", "property": "effective masses", "method": {"name": "r²SCAN+rVV10 without spin–orbit coupling or phonons, as the bare bands' conductivity masses, averaged over each edge's carriers at 300 K", "program": "The DFT code and BoltzTraP2 26.3.1"}, "notes": ["A carrier's mass is the harmonic mean over directions.", "The distance to the next band is the least at one k-point, among the states within 0.1 eV of the edge.", "The moments are held in their order, which a real crystal may have lost at 300 K. Another order, even of nearly the same energy, can halve or double a heavy mass.", "Values are capped at 50 mₑ. A heavier mass is only rough, and the interpolation's noise can make it far too light.", "The remaining notes are on the crystal's structure and ground state.", "Without a U, the gap in r²SCAN+rVV10 of a compound with moments on an open d shell can be several times too narrow.", "r²SCAN+rVV10 can choose the wrong magnetic order, or give one to a crystal that really has none."], "caution": "Some of these results are doubtful; see the notes after them.", "structure": {"cell": {"a": 7.801, "b": 9.757, "c": 6.778, "beta": 113.49}, "sites": [["Ca", "2a", 0, 0, 0], ["Tc", "2c", 0, 0, 0.5], ["Cl", "4i", 0.266, 0, 0.4169], ["Cl", "8j", 0.1326, 0.1695, 0.7678]], "relaxed_in": "r²SCAN+rVV10", "starting_structure": "a calculated one from the Alexandria database"}, "values": {"electron_mass_mₑ": 8.5, "electron_masses_by_direction_mₑ": {"at 19° from the normal to the ab plane": 6.4, "along b": 7.7, "at 19° from a": 15}, "electron_density_of_states_mass_mₑ": 5.2, "effective_density_of_conduction_states_at_300_K_per_cm3": 3e+20, "distance_to_the_next_conduction_band_of_its_spin_eV": 0.17, "hole_mass_mₑ": 14, "hole_masses_by_direction_mₑ": {"along a": 7.6, "along b": 15, "normal to the ab plane": "over 50"}, "hole_density_of_states_mass_mₑ": 14, "effective_density_of_valence_states_at_300_K_per_cm3": 1.3e+21, "distance_to_the_next_valence_band_of_its_spin_eV": 0.01}, "ground_state": {"method": "r²SCAN+rVV10", "program": "dft", "energy_above_hull_meV_per_atom": 53, "magnetic_order": "antiferromagnetic"}, "notes_on_the_results": {"notes": ["Holes: 7.64 mₑ along a, 15.1 along b and 59 normal to the ab plane, with a harmonic mean of 14.0. Their density-of-states mass, with all bands and valleys, is 13.7 mₑ. At the edge's own wavevector, the next band of its spin lies 0.10 eV lower. Among the states within 0.1 eV of the edge, that vertical distance falls to about 0.01 eV.", "The magnetic cell is twice as large as the crystal's primitive cell. That folds the bands, so the next band can be the same one, brought from another wavevector."], "on_the_method": {"known_error": "We have no test on magnets or on bands as narrow as its electrons' and holes', whose masses depend strongly on the functional, and whose real carriers often hop as small polarons."}}, "run_times": {"this_property": ["r²SCAN+rVV10 single point with band energies, 5 runs (16 atoms, 96 k-points, spin-polarised): from 11 s (bands at 1 k-point) to 79 s (bands at 320 k-points) on 16 vCPUs, summing to 3.0 min.", "BoltzTraP2, band interpolation and Boltzmann transport (16 atoms, 14 bands, 231 irreducible k-points): 5 s on 4 vCPUs (Intel Xeon).", "Together these used 48 vCPU-minutes."]}}